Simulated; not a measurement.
{"formula": "YbCrMnP2", "space_group": "I-4m2", "property": "magnetic ground state among collinear orders", "method": {"name": "r²SCAN", "program": "dft", "known_error": "On metals of V to Ni other than oxides and halides in our tests, it told rightly whether a magnet has a net moment or is an antiferromagnet in 82 of 96, made strong magnets' net moments 14% too large on average, and gave moments to 13 of 22 that have no magnetic order. Its competing phases and elements may have used any of our builds. Put on one zero, their energies agreed within 0.13 meV per atom in nine of ten, but about one magnetic run in fifty ended in another state."}, "notes": ["The moments are spins alone, and a site's is that within a sphere whose radius is about 0.4 of its atom's shortest bond.", "The values with spin–orbit coupling rest on a further run, with no atom moved and the spins started along c. All the others leave it out.", "Moments that are too large can reverse the polarisation's sign, as they do in iron.", "r²SCAN binds trivalent Yb too weakly, by about 0.6 eV for each Yb atom beyond its usual error, and divalent YbCl₂ by 0.4, in our tests against measurement. It also puts Yb's filled 4f levels too high, which narrows the gap of a compound of divalent Yb or closes it. r²SCAN puts the magnetic metals Cr, Fe and Co too low in energy beside many of their compounds, so one that has been made can seem unstable, most of all where that element is among its competing phases.", "In our tests r²SCAN made most magnetic metals' net moments too large, a few by over half. A weak moment can be several times too large, and even a large one may not be real."], "caution": "Some of these results are doubtful; see the notes after them.", "structure": {"cell": {"a": 3.849, "c": 11.223}, "sites": [["Yb", "2a", 0, 0, 0], ["Cr", "2c", 0, 0.5, 0.25], ["Mn", "2d", 0, 0.5, 0.75], ["P", "4e", 0, 0, 0.3751]], "relaxed_in": "r²SCAN", "starting_structure": "a calculated one from the Open Quantum Materials Database"}, "values": {"magnetic_order": "ferrimagnetic", "kind_of_order_is_decided_in_this_method": true, "net_moment_μB_per_formula_unit": 0.86, "magnetisation_T": 0.12, "site_moments_μB": {"Yb": 0.16, "Cr": -2.61, "Mn": 3.35, "P": 0.06}, "spin_polarisation_at_fermi_level_percent": -76, "with_spin_orbit": {"sizes_of_spin_moments_μB": {"Yb": 0.15, "Cr": 2.63, "Mn": 3.34}, "net_spin_moment_μB_per_formula_unit": 0.81}, "without_it_on_the_same_k_points": {"sizes_of_spin_moments_μB": {"Yb": 0.16, "Cr": 2.61, "Mn": 3.35}, "net_spin_moment_μB_per_formula_unit": 0.88}, "list_of_orders": [{"order": "the ground state's order (spins opposed in all of the Cr–Mn pairs at 2.72 Å and all at 5.61 Å)", "energy_meV_per_magnetic_atom": -177}, {"order": "spins opposed in all of the Cr–Mn pairs at 2.72 Å and none at 5.61 Å", "energy_meV_per_magnetic_atom": -160}, {"order": "spins opposed in none of the Cr–Mn pairs at 2.72 Å and all at 5.61 Å (1.8 μB on Cr)", "energy_meV_per_magnetic_atom": -10.9}, {"order": "parallel spins (1.7 μB on Cr)", "energy_meV_per_magnetic_atom": 0}]}, "ground_state": {"method": "r²SCAN", "program": "dft", "energy_above_hull_meV_per_atom": 10}, "notes_on_the_results": {"notes": ["By their coarse meshes of k-points, the list's energies can be several meV off.", "The polarisation is averaged over about 0.1 eV, and is negative since it favours the minority spin.", "Spins are opposed in all of the Cr–Mn pairs at 2.72 Å and in none of the Cr–Cr pairs at 3.85 Å.", "This is the lowest state found from 27 collinear starts. The list's distances and energies, per Cr or Mn atom, are from rougher runs with fewer k-points, on one structure close to the final one. With the two compared states relaxed and with the full k-points, this state lies 54 meV per Cr or Mn atom below parallel spins. The list leaves out further states, from +28 up.", "Spin–orbit coupling takes the ground state's density of states at the Fermi level from 0.66 to 0.84 per eV per atom. So large a change may come from a sharp peak, and is then unreliable."]}}